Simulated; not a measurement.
{"formula": "BiSb3Se6", "space_group": "P2_1/m", "property": "band gap under pressure", "method": {"name": "r²SCAN+rVV10, from cells of slightly less and more volume with the shape and atoms relaxed, at 0 K", "program": "dft", "known_error": "In our tests of r²SCAN on nine mostly stiff crystals without moments, the gap's dE/d ln V was on average 1.0 eV from the measured one and its dE/dP 7 meV per GPa, though a soft crystal's error per GPa can be many times that."}, "notes": ["The remaining notes are on the crystal's structure and ground state.", "The ground state's band edges weren't searched for again with spin–orbit coupling, so its gap with that may be too wide. The ground state's two gaps alone don't show whether spin–orbit coupling has inverted the bands.", "Without spin–orbit coupling, the gap in r²SCAN+rVV10 of a compound of Pb, Bi or Po can be far wider than the real one, as it is in PbTe and Bi₂Te₃.", "With spin–orbit coupling a gap in r²SCAN+rVV10 is usually too narrow, unless the bands are inverted, so it needn't be nearer the real one than the gap without."], "caution": "Some of these results are doubtful; see the notes after them.", "structure": {"cell": {"a": 11.912, "b": 4.034, "c": 12.282, "beta": 105.68}, "sites": [["Bi", "2e", 0.1757, 0.25, 0.4963], ["Sb", "2e", 0.3521, 0.25, 0.9323], ["Sb", "2e", 0.5865, 0.25, 0.6448], ["Sb", "2e", 0.9426, 0.25, 0.1678], ["Se", "2e", 0.1313, 0.25, 0.9836], ["Se", "2e", 0.2521, 0.25, 0.2946], ["Se", "2e", 0.5859, 0.25, 0.9066], ["Se", "2e", 0.6128, 0.25, 0.4397], ["Se", "2e", 0.7589, 0.25, 0.2428], ["Se", "2e", 0.975, 0.25, 0.6204]], "relaxed_in": "r²SCAN+rVV10", "starting_structure": "a calculated one from the Alexandria database"}, "values": {"gap_slope_with_pressure_meV_per_GPa": -10.5, "gap_slope_with_log_volume_eV": 0.29, "least_direct_gap_slope_with_log_volume_eV": null, "hydrostatic_bulk_modulus_GPa": 27.8}, "ground_state": {"method": "r²SCAN+rVV10", "program": "dft", "energy_above_hull_meV_per_atom": 23, "band_gap_eV": 0.57, "band_gap_with_spin_orbit_eV": 0.33, "magnetic_order": "none"}, "notes_on_the_results": {"notes": ["With 2% less and more volume (steps of 0.02 in ln V), and the shape and atoms relaxed, the pressure changes by +0.61 and −0.50 GPa, which is a bulk modulus of 27.8 GPa. Each 1% of volume changes a by 0.11%, b by 0.18% and c by 0.67%, and the angles too.", "The r²SCAN+rVV10 gap changes by −8 meV when squeezed and by +4 meV when stretched, so dE/d ln V is 0.29 eV and dE/dP is −10.5 meV per GPa. The two sides differ, so that slope is rough.", "The least direct gap changes by −12 meV when squeezed and by 0 meV when stretched. Those make no single slope. The squeezed side alone gives a dE/d ln V of 0.58 eV and the stretched side −0.01, and neither counts as a result.", "A slope of under 1 eV in the volume is within the method's error, so even its sign is unsure.", "Spin–orbit coupling may invert the bands, and these values, which leave it out, could then be far off."]}, "run_times": {"this_property": ["r²SCAN+rVV10 relaxation in a fixed cell, 9 runs (20 atoms, 72 k-points): from 51 s (6 steps) to 83 s (8 steps) on 16 vCPUs (AMD EPYC), summing to 9.2 min.", "r²SCAN+rVV10 single point with band energies, 3 runs (20 atoms, 48 k-points): from 28 s to 33 s (both of those: bands at 54 k-points) on 16 vCPUs (AMD EPYC), summing to 93 s.", "Together these used 2.9 vCPU-hours."]}}